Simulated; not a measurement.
{"material": "amorphous Ga₄₇In₃₁Zn₂₂ oxide", "family": "amorphous oxide semiconductors", "design": {"base": "Ga", "second": "Zn", "second_percent": 22, "third": "In", "third_percent": 31, "fourth": null, "fourth_percent": 0}, "nominal_atomic_percent": {"Ga": 19.67, "In": 12.97, "O": 58.16, "Zn": 9.21}, "method": "One cell of this glass, which learned potentials quenched from the melt and DFT then relaxed. One cell's values scatter about the glass's. Springs kept the hot anions from pairing. So fast a quench leaves more disorder than a real glass has, and the composition may really crystallise or unmix. VASP then calculated the cells in r²SCAN+rVV10 at one k-point, without spin. A cell counts as relaxed if no force is over 0.15 eV/Å. A learned potential proposes how the ions follow a strain or a field, and directions in which it slides are pinned. That can leave one cell's modulus a fifth too high. The moduli are Voigt's averages, an upper bound. Neighbours are counted within 1.32 times the cation's usual distance to its three nearest anions, and their means are over the cations. The mean bond length averages each kind of bond's median. The formation energy is from the elements' crystals and molecules, whose runs had their own cutoff and k-meshes, with no correction. The electrons' responses are plain r²SCAN's. ε∞ is from our DFT code, by perturbation theory on a 3×3×3 mesh, with the cells as VASP had relaxed them. The ions' part of κ is VASP's, with Born charges from a finite field at one k-point. The spectrum is VASP's, of independent electrons on a 3×3×3 mesh, with the empty bands raised by HSE06's shift. Tauc's line is fitted where α is 30,000 to 200,000 per cm, and no gap is given where it ends well below the cells' lowest transitions. The index is at 633 nm, from our DFT code's ε∞, with that spectrum's dispersion.", "check_against_measurements": {"summary": "Against measurements on dense films and bulk glasses of oxides and oxynitrides, this method's mean error, and its root-mean-square error in a change, were: density 1% low and 5% (45 cases); Young's modulus 18% low and 21% (29 cases); index 1% high and 3% (34 cases); dielectric constant κ 3% low and 37% (76 cases); Tauc gap 13% low and 23% (31 cases, and 1 with no value). Over amorphous materials of all sorts, they were 1% high and 2% for 50 bond lengths, and 1% high and 13% for 53 coordination numbers. No formation energy or thermal conductivity was compared. Those cases had ε∞ from VASP's finite field at one k-point, so the index and κ with our DFT code's ε∞ haven't been compared with measurements.", "properties": {"density": {"bar": "met", "least_change_taken_as_resolved": "12%"}, "Young's modulus": {"bar": "missed, with an error in a change of 21% (23% among films), against a bar of 11% and 64% for predicting no change", "least_change_taken_as_resolved": "26%"}, "refractive index": {"bar": "missed, with an error in a change of 4.1% among films, against a bar of 3.5% and 19% for predicting no change", "least_change_taken_as_resolved": "7%"}, "dielectric constant κ": {"bar": "missed, with an error in a change of 37% (45% among films), against a bar of 15% and 90% for predicting no change", "least_change_taken_as_resolved": "57%"}, "mean bond length": {"bar": "missed, with an error in a change of 2.7% among films, against a bar of 2% and 22% for predicting no change", "least_change_taken_as_resolved": "4%"}, "mean coordination number": {"bar": "missed, with an error in a change of 13% (15% among films), against a bar of 10% and 69% for predicting no change", "least_change_taken_as_resolved": "17%"}}}, "atoms_in_the_cell": {"Ga": 19, "In": 13, "O": 57, "Zn": 9}, "density_g_per_cm3": 5.994, "youngs_modulus_gpa": 114.458, "mean_coordination": 4.927, "mean_bond_length_angstrom": 2.022, "formation_energy_ev_per_atom": -1.864, "static_dielectric_constant": 14.14, "refractive_index": 2.051, "bulk_modulus_gpa": 118.417, "shear_modulus_gpa": 42.743, "electronic_dielectric_constant": 4.031, "hse06_gap_between_levels_at_gamma_ev": 2.632, "failures": [], "structure_from_the_learned_potential": {"cubic_cell_side_angstrom": 10.648, "positions_angstrom": {"Ga": [[6.459, 5.55, 2.4], [1.472, 0.858, 9.247], [9.349, 5.873, 7.733], [0.254, 8.181, 9.273], [1.647, 2.89, 1.356], [5.069, 7.922, 0.814], [8.489, 9.709, 3.765], [1.898, 5.803, 7.51], [5.848, 7.156, 5.454], [8.691, 6.567, 4.377], [8.756, 3.73, 5.502], [9.007, 4.255, 1.999], [1.74, 10.646, 4.568], [3.059, 5.41, 1.977], [6.676, 9.885, 6.545], [7.499, 4.355, 10.034], [3.994, 3.643, 8.878], [3.151, 7.452, 5.106], [10.28, 1.984, 3.64]], "In": [[3.56, 2.124, 3.63], [6.947, 0.102, 0.954], [1.018, 7.824, 2.665], [6.864, 7.614, 8.908], [1.24, 2.866, 6.897], [8.47, 7.846, 1.269], [6.956, 1.88, 4.216], [5.291, 2.907, 1.065], [6.696, 1.826, 8.129], [1.191, 4.948, 4.219], [0.103, 8.336, 5.883], [0.575, 5.517, 10.566], [3.042, 10.518, 1.29]], "O": [[2.917, 10.494, 9.786], [10.526, 3.254, 2.324], [10.54, 3.157, 5.152], [1.039, 5.898, 1.941], [2.346, 3.699, 3.031], [4.93, 9.612, 1.422], [2.329, 4.314, 0.349], [1.434, 9.289, 1.242], [7.237, 4.128, 1.268], [7.994, 10.645, 7.684], [8.104, 2.904, 9.107], [6.629, 8.073, 6.895], [6.732, 10.437, 4.814], [0.259, 4.891, 7.994], [10.584, 6.565, 4.513], [8.714, 8.354, 5.014], [9.817, 8.971, 2.528], [0.137, 10.453, 5.716], [2.738, 6.386, 3.663], [3.377, 1.957, 1.421], [3.485, 0.058, 3.5], [4.819, 4.649, 2.316], [8.158, 3.647, 3.746], [2.711, 2.299, 8.415], [0.82, 1.65, 0.202], [5.28, 0.184, 7.374], [5.881, 1.013, 10.027], [9.855, 7.661, 7.729], [7.68, 8.992, 10.212], [9.515, 4.3, 0.117], [5.471, 3.973, 9.974], [6.793, 6.329, 4.123], [8.825, 0.896, 3.67], [6.081, 1.478, 2.347], [3.575, 6.896, 0.931], [6.53, 6.849, 1.028], [7.822, 5.791, 8.864], [8.968, 0.654, 0.425], [5.073, 2.698, 4.871], [8.685, 6.049, 2.508], [7.978, 2.237, 6.219], [3.423, 5.307, 8.449], [2.252, 4.484, 6.065], [7.232, 9.271, 2.46], [0.055, 1.721, 8.15], [9.969, 7.276, 10.58], [4.954, 8.195, 9.541], [4.701, 8.447, 4.805], [1.943, 7.358, 6.538], [1.584, 6.924, 9.23], [5.074, 3.064, 7.436], [8.604, 5.451, 6.066], [4.472, 6.126, 5.982], [1.752, 8.789, 4.427], [0.991, 0.901, 3.082], [2.456, 1.493, 5.572], [0.201, 9.97, 9.12]], "Zn": [[3.477, 6.813, 9.637], [4.027, 1.512, 6.694], [4.512, 4.279, 5.893], [10.583, 10.571, 1.409], [9.711, 2.346, 10.087], [5.273, 9.758, 3.491], [9.536, 0.832, 6.763], [4.694, 10.277, 9.211], [8.942, 10.257, 9.378]]}}, "structure_relaxed_by_dft": {"cubic_cell_side_angstrom": 10.615, "positions_angstrom": {"Ga": [[6.452, 5.498, 2.396], [1.463, 0.861, 9.216], [9.316, 5.86, 7.722], [0.259, 8.168, 9.261], [1.649, 2.868, 1.353], [5.062, 7.885, 0.819], [8.463, 9.686, 3.765], [1.895, 5.801, 7.48], [5.837, 7.131, 5.444], [8.664, 6.545, 4.366], [8.724, 3.728, 5.491], [8.996, 4.24, 1.98], [1.75, 0.001, 4.544], [3.068, 5.371, 1.967], [6.648, 9.845, 6.524], [7.454, 4.346, 9.998], [3.935, 3.636, 8.906], [3.144, 7.442, 5.085], [10.263, 1.966, 3.636]], "In": [[3.593, 2.123, 3.606], [6.925, 0.095, 0.957], [1.021, 7.779, 2.634], [6.859, 7.603, 8.891], [1.221, 2.868, 6.885], [8.452, 7.82, 1.274], [6.932, 1.887, 4.212], [5.288, 2.858, 1.028], [6.659, 1.825, 8.099], [1.188, 4.92, 4.195], [0.099, 8.32, 5.862], [0.595, 5.479, 10.507], [3.02, 10.47, 1.29]], "O": [[2.903, 10.448, 9.754], [10.514, 3.251, 2.333], [10.508, 3.148, 5.142], [1.042, 5.841, 1.916], [2.356, 3.681, 3.018], [4.92, 9.588, 1.402], [2.361, 4.267, 0.299], [1.421, 9.232, 1.204], [7.224, 4.078, 1.262], [7.957, 10.611, 7.668], [8.07, 2.905, 9.057], [6.611, 8.036, 6.888], [6.728, 10.413, 4.797], [0.263, 4.866, 7.974], [10.557, 6.533, 4.506], [8.685, 8.33, 5.019], [9.794, 8.948, 2.532], [0.122, 10.438, 5.678], [2.728, 6.37, 3.639], [3.376, 1.936, 1.404], [3.482, 0.057, 3.493], [4.811, 4.598, 2.301], [8.121, 3.658, 3.733], [2.665, 2.289, 8.408], [0.807, 1.627, 0.215], [5.253, 0.184, 7.357], [5.845, 1.052, 10.02], [9.822, 7.648, 7.713], [7.655, 8.984, 10.195], [9.502, 4.282, 0.102], [5.45, 4.006, 9.951], [6.767, 6.312, 4.098], [8.789, 0.907, 3.628], [6.042, 1.455, 2.365], [3.555, 6.873, 0.93], [6.523, 6.8, 1.01], [7.791, 5.781, 8.841], [8.924, 0.675, 0.434], [5.066, 2.694, 4.886], [8.671, 6.03, 2.495], [7.94, 2.23, 6.202], [3.427, 5.303, 8.403], [2.25, 4.472, 6.043], [7.204, 9.22, 2.46], [0.023, 1.728, 8.128], [9.936, 7.238, 10.55], [4.948, 8.173, 9.512], [4.7, 8.445, 4.796], [1.937, 7.368, 6.528], [1.59, 6.908, 9.204], [5.025, 3.047, 7.452], [8.567, 5.449, 6.055], [4.441, 6.113, 5.946], [1.745, 8.76, 4.399], [1.003, 0.891, 3.041], [2.435, 1.505, 5.554], [0.203, 9.954, 9.09]], "Zn": [[3.482, 6.81, 9.589], [4.004, 1.506, 6.666], [4.453, 4.259, 5.935], [10.54, 10.536, 1.394], [9.677, 2.345, 10.036], [5.274, 9.733, 3.467], [9.491, 0.84, 6.737], [4.675, 10.24, 9.187], [8.915, 10.248, 9.349]]}}, "run_times": ["r²SCAN response to a field in our DFT code, 4 runs (98 atoms): 26 to 30 s each on one H100."]}